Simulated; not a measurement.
{"formula": "CuCr2PaO8", "space_group": "I-4m2", "property": "band gap", "method": {"name": "HSE06, without phonons or spin–orbit coupling, but for the values that name the coupling", "program": "dft", "known_error": "In our tests on 44 magnetic insulators of 3d metals, HSE06 missed the measured gap, mostly an edge of absorption, by 0.7 eV on average, and was usually too wide."}, "notes": ["Whether the gap is direct is judged in the zone of the magnetic cell, which is twice as large as the crystal's primitive cell and folds its bands.", "That is with the moments along c, and is only an estimate, since a magnet's band edges may be other states in the two methods.", "The remaining notes are on the crystal's structure and ground state.", "Few compounds of Pa have been made, so a missing competing phase is likelier than usual.", "r²SCAN binds monovalent Cu in oxides too weakly against divalent Cu and the metal, by about 0.1 eV for each Cu atom in our test against measurement. So it makes Cu₂O unstable against CuO and Cu, though the real one is stable.", "r²SCAN+U can choose the wrong magnetic order, or give one to a crystal that really has none."], "structure": {"cell": {"a": 6.859, "c": 6.435}, "sites": [["Cu", "2a", 0, 0, 0], ["Cr", "2b", 0, 0, 0.5], ["Cr", "2c", 0, 0.5, 0.25], ["Pa", "2d", 0, 0.5, 0.75], ["O", "8i", 0.202, 0, 0.3352], ["O", "8i", 0.3105, 0, 0.9122]], "relaxed_in": "r²SCAN+U (U = 1 eV on Cr)", "starting_structure": "a calculated one from the Alexandria database"}, "values": {"band_gap_eV": 1.61, "gap_type": "indirect, but nearly direct", "least_direct_gap_eV": 1.63, "band_gap_with_spin_orbit_eV": 1.59, "sizes_of_the_largest_moments_within_atomic_spheres_μB": {"Cr": 1.48}}, "ground_state": {"method": "r²SCAN+U", "program": "dft", "energy_above_hull_meV_per_atom": 166, "band_gap_eV": 0.64, "band_gap_with_spin_orbit_eV": 0.62, "magnetic_order": "antiferromagnetic"}, "notes_on_the_results": {"notes": ["The gap with spin–orbit coupling is HSE06's, less the 0.02 eV that the coupling takes from the gap in r²SCAN+U on this structure.", "The coupling changes the ground state's gap by at most a third, and on average narrows its direct gaps by under a third of the least one, so the bands are taken not to be inverted by it."]}, "run_times": {"this_property": ["HSE06 single point with band energies (24 atoms, 36 k-points, bands at 4 k-points, spin-polarised): 7.8 min on 16 vCPUs (Intel Xeon)."]}}